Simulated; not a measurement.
{"film": "amorphous Ga–Zn oxide (Ga:Zn = 2:1)", "defect": "one Cl in place of an O", "series": "Cl atoms in place of O in amorphous Ga–Zn oxide (Ga:Zn = 2:1), from site to site", "method": "Plane-wave PAW DFT in our DFT code, at the one k-point (¼, ¼, ¼) and at the film's own fixed lattice. r²SCAN found the structures, with the middle of a smooth cutoff at 330 eV in the searches and then at 540 eV. HSE06, DD-PBE0 and HISS are single points at those structures, at 510 eV. DD-PBE0 has 1/ε∞ = 0.313 of exact exchange, by the film's calculated ε∞, and HISS is a double range-separated hybrid. An even number of electrons was relaxed without spin, and then tested for a lower magnetic state in r²SCAN, but not in the hybrids. \"HSE06, relaxed\" is no single point, but has each structure converged again in HSE06. At each charge DFT relaxed starting structures about the site. Where a first round of those gave a form of the wanted sort, with an even number of electrons, a learned potential proposed more. The lowest form of that sort was taken, which needn't be the lowest in the cell. Where hops were searched, it then settled, step by step, into any lower minimum that it reaches with its charge kept, either over less than 0.2 eV or, if that minimum is no hop away, by a way no higher than its lowest hop. The film wasn't annealed about it. At +1 it's the ion Cl⁻ at the chosen O's site, or within 2.5 Å of it. At −1, r²SCAN searched for a form that traps two further electrons on metals, of which one lies within 4.2 Å of that site or of the ion. Where there is none, or the level (+1/−1) lies over the conduction edge, it's a shallow donor as far as this search shows, and any such trap is at most metastable. Its starts had the ion at or beside its site, so that form and level are for an ion that has had no time to diffuse away. Parting into a neutral vacancy and a distant ion is often lower, and is estimated apart, where both were calculated. That adds the vacancy's formation energy to that of the added ion that is its cell's lowest in r²SCAN, with no interaction or barrier. Charge 0 wasn't searched, since all three traps of one electron that we tested gave it to the band in a larger cell. A formation energy has the Fermi level at the same method's conduction edge, counts Cl from ½Cl₂ and O from ½O₂ at rest, and has Kumagai and Oba's correction for a charge's images. A level (q/q′) is the Fermi level at which those charges' lowest forms tie. Unless they say otherwise, levels are counted from the same method's conduction edge in the perfect cell, with its atoms at rest, so a positive one is in the band. The valence edge is that cell's highest filled level, and a level under it means that the holes would rather be in the band. Two charges' forms may lie at different places, and what is calculated from both then includes the energy of that move. The edges are from a 2×2×2 mesh through Γ. Electrons that spread over more than a quarter of the atoms are the band's, and give no value. Atoms' charges and spins, lengths and harmonic wavenumbers are r²SCAN's, the last with all but the defect's own atoms held. A free energy adds the ideal gases, those atoms' modes and an O₂'s spin states, less the chosen O's three modes for each O of the film that those atoms include or replace, and no other change in the film's vibrations or edges. To see whether the glass itself had relaxed, each of r²SCAN's forms was undone and relaxed, which can miss a gain. A form one hop away wasn't, and may include one. It's the end of a hop that was recorded, and others may end lower. In, Ga and Zn count as bonded to O, F or N within 2.65, 2.35 and 2.5 Å, and to Cl within 0.35 more. Two anions are bonded within 2.1 Å, or 2.3 with Cl. A metal's count of O leaves out an added O₂. Its bond to O is broken or made if it passes that length by 0.15 Å on both sides. Coordinates are in Å from the middle of the defect's anions, or from the O that has most of a lone hole, as are a form's distances to the chosen site and to other forms. The film's change leaves out any atom that is added or taken out, with its bonds.", "film's_making": "The film is modelled by 8 cubic, periodic and stoichiometric cells of 168 atoms, with no surface and no hydrogen of their own. A learned potential cooled each from a melt, at 10 K/ps from 1,900 to 700 K, at no pressure. r²SCAN relaxed the cells to zero pressure, though a cube keeps a shear stress of about 1 GPa, and aged them: it put a vacancy (neutral, and +2) or a proton at each O, or a hydride beside each metal atom, relaxed, undid that and relaxed again, and kept any form that was over 0.04 eV lower with no O–O or metal–metal bond. A wider search can still find lower ones. A sputtered or ALD film isn't made so, and its structure may differ.", "known_errors": "At 30 sites of ten such defects in three compositions, r²SCAN's search was repeated with up to twice the starts and other random shakes. Of their 55 forms, 51 kept their energy within 0.05 eV. The other four differed by 0.3 to 0.5 eV (20 to 35% of r²SCAN's mean gap), two each way, so a search can miss a lower form. The two that fell were among the five traps beside F or Cl, so the level (+1/−1) may well be too high, there by 0.15 eV. In cells four times as large, relaxed again in r²SCAN at the lower cutoff and with no new search, 55 formation energies moved by 0.13 eV, and 39 levels by 0.12 (root mean squares; both about 9% of that gap). Those of charged added O, of two holes and of two trapped electrons moved by up to 0.5. At the same structures, 16 r²SCAN levels differed in VASP by 0.04 eV, and 47 formation energies by 0.08 (root mean squares; 3 and 6% of that gap). At 15 sites this defect's formation energy at +1 was higher there, by 0.13 eV (9%) on average, for a reason that we haven't traced. From each method's conduction edge, 27 two-electron levels of added O, and of N, F or Cl in an O's place, lay on average 0.60 eV higher in r²SCAN than in the RPA with G₀W₀'s edge, and 0.42 higher in HSE06 (20 and 14% of G₀W₀'s gap). DD-PBE0's and HISS's differed from the RPA's by 2 and 4% of it (root mean squares).", "lab_check": "No energy or level of this defect in an amorphous film was compared with a measurement, so those and their trends with composition are unchecked. In crystals, the enthalpies of making ZnCl₂, GaCl₃ and InCl₃ from their metals' oxides and Cl₂, with O₂ given off, were compared with measured ones, at 298 K and with r²SCAN's harmonic modes. HSE06's were 0.06 eV off for each Cl (a root mean square; 25% of these small enthalpies), within our bar of 0.2 eV, r²SCAN's 28%, DD-PBE0's 24% and HISS's 9%. HSE06's changes between metals were off by 12% of the measured changes, within our bar of 50%. None has dispersion, which would lower these open crystals, so errors may cancel there. HSE06's gap of amorphous InGaZnO₄ is 21% under measured ones, and DD-PBE0's and HISS's are 8 to 9% over.", "cell": {"atoms": "Ga48 Zn24 O96", "side_Å": 12.77, "film's_density_g/cm³": 5.08}, "site": "cell 2, site 156 (Ga3), an O that was chosen at random, apart from its cell's others", "that_O_in_the_perfect_film": {"its_metals_(and_how_many_O_each_has)": "Ga at 1.86 Å (4 O), Ga at 1.92 Å (5 O), Ga at 2.02 Å (5 O)", "Bader_charge_e": -1.31, "electron's_potential_energy_over_the_mean_at_O_eV": 0.11, "atoms_within_3.5_Å_of_it_xyz": "O 0.00 0.00 0.00; Ga 0.93 -0.51 1.54; Ga -1.83 -0.54 -0.23; Ga 0.78 -1.26 -1.38; O -0.92 -2.11 -0.99; O 2.51 -0.49 -0.91; O -0.48 -1.04 2.60; Zn 0.17 2.98 0.00; O -2.48 0.32 -1.75; O -2.82 0.52 1.06; O 1.37 2.34 -1.53; O 2.10 -1.88 1.39; O 1.91 0.86 2.37; O -0.60 2.45 1.96; O 0.82 -0.47 -3.07; Ga 2.82 1.17 -1.53; O -1.74 2.97 -0.54"}, "cell's_gap_eV": {"r²SCAN": 1.55, "HSE06": 2.74, "DD-PBE0": 4.08, "HISS": 3.7, "HSE06, relaxed": 2.79}, "calculated_static_permittivity_in_the_correction": 10.4, "charges": [{"charge": "+1", "starting_structures": "24", "it_is": "a chloride ion", "its_anions": [{"atom": "Cl", "its_metals_(and_how_many_O_each_has)": "Ga at 2.31 Å (4 O), Zn at 2.54 Å (4 O), Ga at 2.69 Å (4 O)", "Bader_charge_e": -0.66}], "from_the_chosen_site_Å": 0.59, "film's_change": {"furthest_move": "Ga by 1.12 Å", "move_over_0.5_Å": "1 Ga and 1 O", "bonds_made": "1 Ga–O"}, "atoms_within_3.5_Å_xyz": "Cl 0.00 0.00 0.00; Ga -2.00 -1.09 -0.36; Zn 0.19 2.52 -0.25; Ga 0.90 -1.93 -1.65; O -0.77 -2.52 -1.00; O 2.48 -1.03 -1.12; O 1.46 1.90 -1.80; O -2.87 0.01 0.96; O -0.46 -1.56 2.56; Ga 1.33 -1.37 2.38; O 1.95 0.35 2.33; O -1.73 2.48 -0.72; O -0.77 2.21 2.07; O -2.55 -0.21 -1.89; Ga 0.94 1.88 2.63; Ga 2.82 0.63 -1.77; O 1.68 2.75 1.06; Ga -2.27 1.25 2.25", "its_own_atoms'_wavenumbers_cm⁻¹": [284, 214, 163], "formation_energy_eV": {"r²SCAN": 2.02, "HSE06": 2.43, "DD-PBE0": 2.94, "HISS": 2.86, "HSE06, relaxed": 2.45}, "of_which_the_images'_correction_in_r²SCAN_eV": 0.14, "to_add_for_a_free_energy_eV": {"against": "1 bar of Cl₂ and 0.2 bar of O₂", "100 °C": -0.05}}, {"charge": "−1", "starting_structures": "44, of which 22 shared their charge with a band, or had no bond to hold it", "it_is": "a chloride ion, with two electrons trapped near it", "its_anions": [{"atom": "Cl", "its_metals_(and_how_many_O_each_has)": "Ga at 2.34 Å (4 O), Ga at 2.56 Å (4 O), Zn at 2.60 Å (4 O)", "Bader_charge_e": -0.68}], "trapped_electrons": {"of_the_highest_filled_level": "Ga with 3 O has 22% (and gains 0.64 e), Ga with 3 O has 18% (and gains 0.52 e)", "closest_of_those_metals": "Ga–Ga at 2.39 Å, against 3.33 in the perfect film"}, "from_the_chosen_site_Å": 0.56, "film's_change": {"furthest_move": "O by 1.60 Å", "move_over_0.5_Å": "2 O, 2 Ga and 1 Zn", "bonds_broken": "2 Ga–O and 1 Zn–O", "bonds_made": "3 Ga–O and 1 Zn–O"}, "atoms_within_3.5_Å_xyz": "Cl 0.00 0.00 0.00; Ga -2.09 -1.02 -0.19; Ga 0.79 -1.91 -1.52; Zn 0.04 2.59 -0.26; O -0.88 -2.50 -0.89; O 2.45 -1.06 -1.08; O 1.34 1.92 -1.76; O -2.71 0.11 1.23; O 1.98 0.31 2.41; O -0.46 -1.60 2.69; Ga -1.62 1.17 2.46; Ga 1.33 -1.39 2.51; O -2.67 -0.15 -1.72; O -1.88 2.53 -0.60; O 1.44 2.67 1.13; Ga 2.68 0.63 -1.73; Ga 0.71 1.68 2.72; O 0.78 -1.07 -3.18", "its_own_atoms'_wavenumbers_cm⁻¹": [278, 222, 156], "trapped_electrons'_Kohn–Sham_level_from_the_conduction_edge_eV": {"r²SCAN": -0.89, "HSE06": -1.65, "DD-PBE0": -2.83, "HISS": -2.29, "HSE06, relaxed": -1.68}, "formation_energy_eV": {"r²SCAN": 2.6, "HSE06": 2.5, "DD-PBE0": 1.96, "HISS": 2.33, "HSE06, relaxed": 2.47}, "of_which_the_images'_correction_in_r²SCAN_eV": 0.1, "to_add_for_a_free_energy_eV": {"against": "1 bar of Cl₂ and 0.2 bar of O₂", "100 °C": -0.05}}], "between_the_charges'_forms_in_r²SCAN_Å": {"+1 and −1": 0.1}, "levels_from_the_conduction_edge_eV": {"(+1/−1)": {"r²SCAN": 0.29, "HSE06": 0.03, "DD-PBE0": -0.49, "HISS": -0.26, "HSE06, relaxed": 0.01}}, "stablest_of_these_charges_at_the_conduction_edge,_before_any_hop": {"r²SCAN": "+1", "HSE06": "+1", "DD-PBE0": "−1", "HISS": "−1", "HSE06, relaxed": "+1"}, "those_methods_agree_on_it": false, "formation_energy_of_this_site's_bare_vacancy,_before_any_settling_elsewhere,_by_charge_eV": {"+2": {"r²SCAN": 4.09, "HSE06": 4.48, "DD-PBE0": 5.68, "HISS": 5.55, "HSE06, relaxed": 4.53}, "0": {"r²SCAN": 4.27, "HSE06": 4.09, "DD-PBE0": 4.22, "HISS": 4.5, "HSE06, relaxed": 4.08}}, "energy_of_filling_it_from_½Cl₂,_with_electrons_at_the_conduction_edge_eV": {"from charge 0 to +1": {"r²SCAN": -2.25, "HSE06": -1.66, "DD-PBE0": -1.27, "HISS": -1.65, "HSE06, relaxed": -1.63}, "from charge +2 to +1": {"r²SCAN": -2.07, "HSE06": -2.05, "DD-PBE0": -2.74, "HISS": -2.69, "HSE06, relaxed": -2.08}}, "if_it_parts_into_that_vacancy_and_a_distant_ion": {"added_ions_compared_in_this_cell": 1, "formation_energy_of_the_lowest_at_−1_eV": {"r²SCAN": -0.48, "HSE06": -0.33, "DD-PBE0": -0.93, "HISS": -0.76, "HSE06, relaxed": -0.36}, "its_sum_with_the_neutral_vacancy's_eV": {"r²SCAN": 3.8, "HSE06": 3.76, "DD-PBE0": 3.28, "HISS": 3.75, "HSE06, relaxed": 3.72}, "that_sum_over_the_searched_form_at_−1_eV": {"r²SCAN": 1.2, "HSE06": 1.26, "DD-PBE0": 1.33, "HISS": 1.42, "HSE06, relaxed": 1.26}, "level_(+1/−1)_with_that_sum,_from_the_conduction_edge_eV": {"r²SCAN": 0.89, "HSE06": 0.66, "DD-PBE0": 0.17, "HISS": 0.45, "HSE06, relaxed": 0.64}}, "notes": ["In r²SCAN, HSE06 and relaxed HSE06 it's a shallow donor here, unless the ion can leave its site behind, and this form at −1 is at most metastable."], "note_on_the_runs": "A run of rough relaxations has up to four, with the time of all and the steps of the longest.", "run_times": ["rough r²SCAN relaxations of a search, in our DFT code, 30 runs (168 atoms): 57 to 2,258 s each on 4 vCPUs (AMD EPYC, Intel Xeon).", "relaxations with a learned potential, and not DFT (168 atoms): 8 s on one shared H100.", "r²SCAN relaxation and single point, in our DFT code, 3 runs (168 atoms): 152 to 194 s each on 8 vCPUs (AMD EPYC).", "single points in HSE06, DD-PBE0, HISS, with the search for lower states, in our DFT code, 2 runs (168 atoms): 41 to 70 s each on one H100.", "HSE06 relaxation and single point, in our DFT code, 2 runs (168 atoms): 21 to 34 s each on one H100.", "r²SCAN force constants by finite differences, in our DFT code, 3 runs (168 atoms): 262 to 546 s each on 8 vCPUs (AMD EPYC, Intel Xeon).", "the molecule Cl₂ in each method, with its modes, in our DFT code (2 atoms): 270 s on 8 vCPUs (Intel Xeon).", "the molecule O₂ in each method, in our DFT code (2 atoms): 43 s on one H200.", "single points in HSE06, DD-PBE0, HISS, with the search for lower states, in our DFT code (168 atoms): 1,977 s on 16 vCPUs (Intel Xeon).", "HSE06 relaxation and single point, in our DFT code (168 atoms): 327 s on 16 vCPUs (AMD EPYC).", "single points in r²SCAN, HSE06, DD-PBE0, HISS, with the search for lower states, in our DFT code (168 atoms): 2,506 s on 32 vCPUs (AMD EPYC).", "single points in HSE06, with the search for lower states, in our DFT code (168 atoms): 42 s on one H100."]}